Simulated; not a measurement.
{"title": "On fluorinated wurtzite ZnO(10-10), with 11.9 F per nm², SiI(CH₃)₃ hands one I to one Zn atom, and leaves with one of the surface's halogen atoms", "sort": "barrier of a ligand exchange", "process": "A model of a step in thermal atomic layer etching. Materials and reagents are varied systematically, so this pair needn't be a known or workable etch.", "equation": "F* + SiI(CH₃)₃ → I* + SiF(CH₃)₃", "notation": "A star marks what is bound to the surface. Each gas is the one written molecule, though some would condense or form dimers, as those of Al and Ga do strongly.", "surface": "fluorinated wurtzite ZnO(10-10), with 11.9 F per nm². The reacting atom is one of the top Zn atoms, chosen for its bonds to F. It starts with 4 F and 1 O as neighbours, of which no F is terminal. Only paths that hand the ligand to that atom were searched.", "series": [{"series": "On fluorides and fluorinated surfaces, SiI(CH₃)₃ hands one I to a metal atom, and leaves with one of the surface's halogen atoms", "what_changes": "the surface", "here": "fluorinated wurtzite ZnO(10-10), with 11.9 F per nm²"}, {"series": "On fluorinated wurtzite ZnO(10-10), with 11.9 F per nm², a reagent hands one I to one Zn atom, and leaves with one of the surface's halogen atoms", "what_changes": "the reagent", "here": "SiI(CH₃)₃"}, {"series": "On fluorinated wurtzite ZnO(10-10), with 11.9 F per nm², Si(CH₃)₃L hands one L to one Zn atom, and leaves with one of the surface's halogen atoms", "what_changes": "the ligand L", "here": "I"}], "method": {"slab": "The slab was cut from the bulk crystal, with 4 bilayers, of which the lowest 2 are held. Some of the top layer's O were each exchanged for two F, at places that were sought with the learned potential PET-MAD and ranked in r²SCAN+rVV10. That layer is an oxyfluoride, with about a quarter of the F below the surface. Its back has the same ending, which is held too. For this record DFT relaxed all but the 72 held atoms of the slab's 144 (Zn₆₄O₄₈F₃₂), in a periodic cell of 12.23 by 12.23 Å at 116° (1.34 nm²) that is 30 Å high.", "dft": "Plane-wave PAW DFT, with a cutoff of 570 eV (around which the plane waves fade out), the Γ point alone, Gaussian smearing of 0.02 eV and a dipole correction. Each gas is one molecule in a box, at the same cutoff. Structures were converged on r²SCAN+rVV10's own forces, to 0.03 eV/Å unless a doubt says otherwise, by our optimiser, in which a learned potential only chooses the next point. Each energy is then a single point with a search for lower electronic states, magnetic ones included. The values in HSE06-D3(BJ), rev-vdW-DF2, RPBE and ωB97M-V are such single points on r²SCAN+rVV10's structures, and not those methods' own minima or saddles. RPBE has no dispersion term, so can put a state that dispersion binds, as it does a large adsorbed molecule, far too high.", "search": "Paths were searched with the potential PET-MAD (PET-MAD-S 1.6, learned from r²SCAN without spin), with D3(BJ) added. From 16 choices of reacting atoms it relaxed 266 poses with the bonds half made, tried to climb from 33 of them to saddles, and drove the bonds from 20 other starts, and found 26 paths, repeats included. The choices were of these sorts: Si goes to a bridging F of the same Zn atom; Si goes to a bridging F that isn't bonded to that Zn atom. 4 of the lowest paths were then tried in DFT. The record gives one that runs downhill from the gas if there is one, and otherwise the lowest, preferring those without side reactions. Each saddle has a negative curvature in DFT, and was followed down on both sides. A lower path, or another reaction altogether, may exist. Any barrier between the gas and the path's start wasn't searched for in DFT. Where a path's products lie above its saddle, it was ranked mostly by their energy in the potential. The potential also searched for deeper bound states, from about 30 starts in which the ligand had already passed.", "zero_point_terms": "They are harmonic, from the vibrations of 12 atoms at and around the reacting bonds, with all the others held. None is given for a value whose free molecule isn't wholly among those atoms.", "warnings": "The optimiser's points go through the program's interface for dynamics, which can warn of a trajectory's energy whenever the search jumps to an unrelated structure. A real change of electronic state at a given structure shows against its single point, and is then listed as a doubt."}, "known_errors": ["This sort missed our check against the temperatures at which chlorosilanes begin to exchange Cl for F on fluoride powders, which tests only an order. Over 14 cases, the path's highest point over the free reagent in r²SCAN+rVV10 put 16 of 22 like pairs (73%) in the measured order, where the mark was 75% and chance gives 50%. No other reagent or sort of surface was tested. Si(CH₃)₄, which doesn't react, lay above SiCl₄ on 5 of the 5 fluorides that have both values, where the mark was 5 of 6. No single step's measured barrier was found.", "A search with twice the effort and another seed led DFT to a highest saddle or a product over 0.1 eV lower in 8 of 28 repeated cases (by up to 1.19 eV), and to another sort of outcome in 3. On bare oxides alone, it found a lower one in 4 of 7. A finer k-mesh changed 14 cases' energies by 0.003 eV on average (0.4% of their mean size), and by at most 0.01.", "Molecules and crystals passed our check of the changes between like cases, against measured or tabulated enthalpies, which include the vibrations that these energies lack. r²SCAN+rVV10's mean errors, with their shares of the enthalpies' mean size, were 0.17 eV (5%) for 19 sublimations of halides, 0.10 eV (9%) for 13 gaseous dimers and adducts, 0.31 eV (33%) for 9 gas reactions that each exchange two to four F for Cl (half of it from InF₃ alone) and 0.33 eV (35%) for 4 reactions that form gaseous acetylacetonates. In the first two groups its values mostly lie above the enthalpies. On r²SCAN+rVV10's structures the four shares were 4, 8, 50 and 52% in HSE06-D3(BJ); 11, 10, 39 and 46% in rev-vdW-DF2; 43, 42, 41 and 53% in RPBE; 4, 5, 35 and 24% in ωB97M-V.", "Energies are electronic ones, extrapolated to no smearing, with no zero-point, thermal or entropy terms and no spin–orbit coupling. They hold for this slab and coverage, and the slab's size wasn't varied for this case."], "doubts": ["Some of these results are doubtful; see the notes after them."], "reacting_bonds": {"site_and_mechanism": "Si goes to a bridging F of the same Zn atom", "bonds_to_form": ["I146–Zn131", "Si145–F144"], "bonds_to_break": ["Si145–I146"], "bonds_free_to_break_or_stay": ["F144–Zn131"]}, "outcome": "One saddle was found on the path. This path's largest rise is from the path's end to the products apart. Off this path, a larger rise is the leaving molecule's desorption (with any later settling of the surface), after the exchange, from the most strongly bound state that a separate search found.", "values": [{"quantity": "barrier", "definition": "The energy of the saddle less that of the path's start.", "eV": {"r²SCAN+rVV10": 0.43, "HSE06-D3(BJ)": 0.38, "rev-vdW-DF2": 0.33, "RPBE": 0.36, "ωB97M-V": 0.4}, "agreement": "The slab's 4 methods with dispersion span 0.10 eV, or 23% of r²SCAN+rVV10's value.", "zero_point_term_to_add_eV": {"r²SCAN+rVV10": -0.02}}, {"quantity": "saddle's energy from the gas", "definition": "The energy of the saddle less that of the reactants apart. It's negative where the saddle lies below the gas's level.", "eV": {"r²SCAN+rVV10": -0.41, "HSE06-D3(BJ)": -0.36, "rev-vdW-DF2": -0.2, "RPBE": 1.14, "ωB97M-V": -0.37}, "agreement": "The slab's 4 methods with dispersion agree on the sign, and span 0.21 eV, or 51% of r²SCAN+rVV10's value. RPBE, without dispersion, has the opposite sign to r²SCAN+rVV10."}, {"quantity": "reverse barrier", "definition": "The energy of the saddle less that of the path's end.", "eV": {"r²SCAN+rVV10": 1.5, "HSE06-D3(BJ)": 1.57, "rev-vdW-DF2": 1.49, "RPBE": 1.85, "ωB97M-V": 1.53}, "agreement": "The slab's 4 methods with dispersion span 0.08 eV, or 5% of r²SCAN+rVV10's value.", "zero_point_term_to_add_eV": {"r²SCAN+rVV10": -0.04}}, {"quantity": "largest rise", "definition": "Each method's own largest rise from one state to a later one, between the reactants and the products, among the path's states that it calculated. In r²SCAN+rVV10 it's from the path's end to the products apart.", "eV": {"r²SCAN+rVV10": 0.58, "HSE06-D3(BJ)": 0.55, "rev-vdW-DF2": 0.41, "RPBE": 1.14, "ωB97M-V": 0.59}, "agreement": "The slab's 4 methods with dispersion span 0.18 eV, or 31% of r²SCAN+rVV10's value."}, {"quantity": "adsorption energy", "definition": "The energy of the path's start less that of the reactants apart. It's negative where the gas binds, before it reacts. Only places near the reacting sites were searched.", "eV": {"r²SCAN+rVV10": -0.84, "HSE06-D3(BJ)": -0.73, "rev-vdW-DF2": -0.54, "RPBE": 0.78, "ωB97M-V": -0.77}, "agreement": "The slab's 4 methods with dispersion agree on the sign, and span 0.30 eV, or 36% of r²SCAN+rVV10's value. RPBE, without dispersion, has the opposite sign to r²SCAN+rVV10."}, {"quantity": "reaction energy", "definition": "The energy of the products apart less that of the reactants apart. It's negative where the step releases energy. The surface after was relaxed from this path's end, and may not be in its lowest form.", "eV": {"r²SCAN+rVV10": -1.33, "HSE06-D3(BJ)": -1.38, "rev-vdW-DF2": -1.28, "RPBE": -1.06, "ωB97M-V": -1.3}, "agreement": "The slab's 4 methods with dispersion agree on the sign, and span 0.10 eV, or 8% of r²SCAN+rVV10's value. RPBE, without dispersion, has the same sign as r²SCAN+rVV10."}, {"quantity": "reaction energy before anything leaves", "definition": "The energy of the path's end less that of the reactants apart.", "eV": {"r²SCAN+rVV10": -1.91, "HSE06-D3(BJ)": -1.93, "rev-vdW-DF2": -1.69, "RPBE": -0.71, "ωB97M-V": -1.9}, "agreement": "The slab's 4 methods with dispersion agree on the sign, and span 0.24 eV, or 13% of r²SCAN+rVV10's value. RPBE, without dispersion, has the same sign as r²SCAN+rVV10."}, {"quantity": "desorption energy of what leaves", "definition": "The energy of the products apart less that of the path's end. It includes the surface's relaxation afterwards, and no barrier to it was searched for.", "eV": {"r²SCAN+rVV10": 0.58, "HSE06-D3(BJ)": 0.55, "rev-vdW-DF2": 0.41, "RPBE": -0.34, "ωB97M-V": 0.59}, "agreement": "The slab's 4 methods with dispersion agree on the sign, and span 0.18 eV, or 31% of r²SCAN+rVV10's value. RPBE, without dispersion, has the opposite sign to r²SCAN+rVV10."}, {"quantity": "reaction energy once the surface has settled", "definition": "The same equation's energy, with the surface after in the lowest form that a separate search found for the ligand on that atom. It was relaxed by DFT, at a cutoff of 570 eV throughout, and no path to it was calculated. This record's doubts don't cover that form. r²SCAN+rVV10 chose that product, and in RPBE the path's own is lower.", "eV": {"r²SCAN+rVV10": -1.42, "rev-vdW-DF2": -1.33, "RPBE": -0.99, "HSE06-D3(BJ)": -1.49, "ωB97M-V": -1.39}, "agreement": "The slab's 4 methods with dispersion agree on the sign, and span 0.16 eV, or 11% of r²SCAN+rVV10's value. RPBE, without dispersion, has the same sign as r²SCAN+rVV10."}, {"quantity": "energy of the deepest bound state that a separate search found", "definition": "From the reactants apart. The potential proposed it, and DFT relaxed it. The way into it wasn't calculated. In it the exchange is done, and the molecule that is to leave is still adsorbed. It has the bonds Zn130–F144 2.22, Zn131–I146 2.62, Zn133–I146 2.59, F144–Si145 1.67, Si145–C147 1.85, Si145–C151 1.85 and Si145–C155 1.85 Å.", "eV": {"r²SCAN+rVV10": -2.16, "HSE06-D3(BJ)": -2.14, "rev-vdW-DF2": -1.86, "RPBE": -0.7, "ωB97M-V": -2.11}, "agreement": "The slab's 4 methods with dispersion agree on the sign, and span 0.30 eV, or 14% of r²SCAN+rVV10's value. RPBE, without dispersion, has the same sign as r²SCAN+rVV10."}, {"quantity": "rise from that state", "definition": "The energy of the leaving gas and the surface after the step, less that state's. It is the leaving molecule's desorption (with any later settling of the surface), after the exchange, from the most strongly bound state that a separate search found. It matters only if the molecule reaches that state. The other values count from the path's own states.", "eV": {"r²SCAN+rVV10": 0.83, "HSE06-D3(BJ)": 0.76, "rev-vdW-DF2": 0.58, "RPBE": -0.36, "ωB97M-V": 0.8}, "agreement": "The slab's 4 methods with dispersion span 0.25 eV, or 30% of r²SCAN+rVV10's value. RPBE, without dispersion, has the opposite sign to r²SCAN+rVV10."}], "states": {"about": "All of these are r²SCAN+rVV10's, unless a key names another method. An atom's number is its place in the cell, and a bonded neighbour is any atom within about 1.3 times the sum of the covalent radii, which at a saddle can be a mere contact. Energies count from the surface before the step, with any arriving gas far away. An imaginary wavenumber is from DFT's curvature along a direction that the optimiser's model gave, so its size is a lower limit. A slab's gap and edges are those of the whole thin slab at its k-points, surface states and underside included, so they aren't the material's own. Where a molecule has no bound empty level, its LUMO is a state of its box. The dipole is the whole cell's, and is positive where its positive end is on top.", "in_order": [{"state": "the surface before the step", "is": "a minimum", "lengths_Å": {"F144–Zn131": 1.94}, "bonded_neighbours_Å": {"Zn131": "F139 1.92, F144 1.94, F122 2.08, F107 2.23, O117 2.01", "F144": "Zn131 1.94, Zn133 1.94"}, "bader_charges_e": {"Zn131": 1.46, "F144": -0.74}, "gap_eV": {"r²SCAN+rVV10": 1.79, "HSE06-D3(BJ)": 3.08}, "band_edges_from_the_vacuum_eV": {"r²SCAN+rVV10": {"highest_filled": -7.93, "lowest_empty": -6.14}, "HSE06-D3(BJ)": {"highest_filled": -8.88, "lowest_empty": -5.8}}, "dipole_e_Å": -0.04}, {"state": "the arriving gas", "is": "a molecule of SiC₃H₉I", "lengths_Å": {"Si145–I146": 2.48}, "bonded_neighbours_Å": {"Si145": "C151 1.86, C155 1.86, C147 1.86, I146 2.48", "I146": "Si145 2.48"}, "bader_charges_e": {"Si145": 2.79, "I146": -0.67}, "homo_lumo_gap_eV": {"r²SCAN+rVV10": 6.0, "HSE06-D3(BJ)": 6.22}}, {"state": "the path's start", "is": "a minimum", "energy_eV": -0.84, "lengths_Å": {"I146–Zn131": 2.86, "Si145–F144": 3.82, "Si145–I146": 2.6, "F144–Zn131": 1.99}, "bonded_neighbours_Å": {"Zn131": "F139 1.96, F144 1.99, F122 2.10, F107 2.17, O117 2.06, I146 2.86", "F144": "Zn131 1.99, Zn112 2.09, Zn113 2.10", "Si145": "C147 1.84, C155 1.85, C151 1.86, I146 2.60", "I146": "Si145 2.60, Zn131 2.86, Zn133 2.87"}, "bader_charges_e": {"Zn131": 1.41, "F144": -0.77, "Si145": 2.78, "I146": -0.49, "sum over the atoms from the gas": 0.24}, "gap_eV": {"r²SCAN+rVV10": 1.84, "HSE06-D3(BJ)": 3.13}, "dipole_e_Å": 1.1, "other_bonds_since_the_reactants": "Zn112–F144, Zn113–F144 and Zn133–I146 formed, and Zn133–F144 parted"}, {"state": "the saddle", "is": "a saddle", "energy_eV": -0.41, "lengths_Å": {"I146–Zn131": 2.8, "Si145–F144": 2.19, "Si145–I146": 2.83, "F144–Zn131": 2.01}, "angles_deg": {"Si145–I146–Zn131": 80, "F144–Zn131–I146": 75, "I146–Si145–F144": 73, "Zn131–F144–Si145": 119}, "imaginary_wavenumber_per_cm": 147, "bonded_neighbours_Å": {"Zn131": "F139 1.96, F144 2.01, F122 2.14, F107 2.17, O117 2.06, I146 2.80", "F144": "Zn131 2.01, Zn113 2.26, Si145 2.19", "Si145": "C155 1.85, C147 1.86, C151 1.88, F144 2.19, I146 2.83", "I146": "Zn133 2.70, Zn131 2.80, Si145 2.83"}, "bader_charges_e": {"Zn131": 1.4, "F144": -0.82, "Si145": 2.79, "I146": -0.41}, "gap_eV": {"r²SCAN+rVV10": 1.79, "HSE06-D3(BJ)": 2.84}, "dipole_e_Å": 0.66, "other_bonds_since_the_reactants": "Zn113–F144 and Zn133–I146 formed, and Zn133–F144 parted"}, {"state": "the path's end", "is": "a minimum", "energy_eV": -1.91, "lengths_Å": {"I146–Zn131": 2.62, "Si145–F144": 1.64, "Si145–I146": 4.44, "F144–Zn131": 4.01}, "bonded_neighbours_Å": {"Zn131": "F139 1.95, F122 2.08, F107 2.16, O117 2.02, I146 2.62", "F144": "Si145 1.64", "Si145": "F144 1.64, C151 1.85, C155 1.85, C147 1.85", "I146": "Zn133 2.60, Zn131 2.62"}, "bader_charges_e": {"Zn131": 1.31, "F144": -0.88, "Si145": 3.05, "I146": -0.4}, "gap_eV": {"r²SCAN+rVV10": 1.78, "HSE06-D3(BJ)": 2.65}, "dipole_e_Å": 0.56, "other_bonds_since_the_reactants": "Zn133–I146 formed, and Zn133–F144 parted"}, {"state": "the surface after the step", "is": "a minimum", "lengths_Å": {"I146–Zn131": 2.61}, "bonded_neighbours_Å": {"Zn131": "F139 1.95, F122 2.09, F107 2.17, O117 2.02, I146 2.61", "I146": "Zn133 2.58, Zn131 2.61"}, "bader_charges_e": {"Zn131": 1.3, "I146": -0.37}, "gap_eV": {"r²SCAN+rVV10": 1.71, "HSE06-D3(BJ)": 2.52}, "band_edges_from_the_vacuum_eV": {"r²SCAN+rVV10": {"highest_filled": -7.66, "lowest_empty": -5.95}, "HSE06-D3(BJ)": {"highest_filled": -8.15, "lowest_empty": -5.63}}, "dipole_e_Å": 0.09, "other_bonds_since_the_reactants": "Zn133–I146 formed"}, {"state": "the leaving gas", "is": "a molecule of SiC₃H₉F", "lengths_Å": {"Si145–F144": 1.61}, "bonded_neighbours_Å": {"F144": "Si145 1.61", "Si145": "F144 1.61, C155 1.86, C151 1.86, C147 1.86"}, "bader_charges_e": {"F144": -0.88, "Si145": 3.06}, "homo_lumo_gap_eV": {"r²SCAN+rVV10": 7.31, "HSE06-D3(BJ)": 7.63}}]}, "structures": {"about": "Positions in Å of the reacting groups and the atoms that hold them, with the vacuum along +z. The minima and saddles are r²SCAN+rVV10's. The slab is periodic in its plane, so two bonded atoms may be printed a cell apart."}, "notes_on_the_results": {"doubts": ["At the path's start F144 has already moved 2.9 Å, and bonded to a new metal atom. That move's saddle wasn't sought, and may be the higher one.", "This path leaves the surface 0.09 eV above its lowest form, so its reaction energy, and any rise to its products, overstate what the exchange has to cost."]}, "run_times": ["search for a molecule's low forms with the learned potential OrbMol-v2, 2 runs (14 atoms): 22 to 24 s each on 8 vCPUs (AMD EPYC).", "search for the step's paths with the learned potential PET-MAD and D3(BJ) (158 atoms): 8,171 s on 16 vCPUs (AMD EPYC).", "r²SCAN+rVV10 relaxation, with the learned potential PET-MAD choosing the steps, 11 runs (144 to 158 atoms): 44 to 196 s each on 16 vCPUs (AMD EPYC, AMD EPYC 9755, Intel Xeon, Intel Xeon 6975P-C).", "r²SCAN+rVV10 single point, with a search for lower electronic states, 14 runs (144 to 158 atoms): 90 to 185 s each on 16 vCPUs (AMD EPYC, AMD EPYC 9755, Intel Xeon, Intel Xeon 6975P-C).", "r²SCAN+rVV10 relaxation of a molecule in the DFT code, with the learned potential PET-MAD choosing the steps, 3 runs (14 atoms): 24 to 49 s each on 8 vCPUs (AMD EPYC, AMD EPYC 9755).", "r²SCAN+rVV10 single point of a molecule in the DFT code, with a search for lower electronic states, 5 runs (14 atoms): 28 to 64 s each on 8 vCPUs (AMD EPYC, AMD EPYC 9755).", "r²SCAN+rVV10 search for saddles and their ends in the DFT code, with the learned potential PET-MAD choosing the steps (158 atoms): 1,169 s on 16 vCPUs (AMD EPYC).", "rev-vdW-DF2 single point of a molecule in the DFT code, with a search for lower electronic states, 4 runs (14 atoms): 31 to 38 s each on 8 vCPUs (AMD EPYC, AMD EPYC 9755).", "RPBE single point of a molecule in the DFT code, with a search for lower electronic states, 4 runs (14 atoms): 15 to 21 s each on 8 vCPUs (AMD EPYC, AMD EPYC 9755).", "HSE06-D3(BJ) single point of a molecule in the DFT code, with a search for lower electronic states, 3 runs (14 atoms): 38 to 51 s each on 8 vCPUs (AMD EPYC, AMD EPYC 9755).", "ωB97M-V single point of a molecule in the DFT code, with a search for lower electronic states, 2 runs (14 atoms): 117 to 157 s each on 8 vCPUs (AMD EPYC, AMD EPYC 9755).", "rev-vdW-DF2 single point, with a search for lower electronic states, 4 runs (144 to 158 atoms): 48 to 120 s each on 16 vCPUs (AMD EPYC, Intel Xeon).", "RPBE single point, with a search for lower electronic states, 4 runs (144 to 158 atoms): 33 to 76 s each on 16 vCPUs (AMD EPYC, Intel Xeon 6975P-C).", "HSE06-D3(BJ) single point, with a search for lower electronic states, 2 runs (144 to 158 atoms): 15 to 22 s each on one H100.", "ωB97M-V single point, with a search for lower electronic states, 3 runs (144 to 158 atoms): 29 to 43 s each on one H100.", "rev-vdW-DF2 single points on 4 structures in the DFT code, with a search for lower electronic states (158 atoms): 455 s on 16 vCPUs (AMD EPYC 9755).", "RPBE single points on 4 structures in the DFT code, with a search for lower electronic states (158 atoms): 194 s on 16 vCPUs (AMD EPYC).", "HSE06-D3(BJ) single points on 4 structures in the DFT code, with a search for lower electronic states (158 atoms): 92 s on one H100.", "ωB97M-V single points on 4 structures in the DFT code, with a search for lower electronic states (158 atoms): 151 s on one H100.", "r²SCAN+rVV10 force constants by finite differences in the DFT code, 5 runs (144 to 158 atoms): 396 to 1,191 s each on 16 vCPUs (AMD EPYC).", "r²SCAN+rVV10 force constants by finite differences in the DFT code, 2 runs (14 atoms): 149 to 281 s each on 8 vCPUs (AMD EPYC, AMD EPYC 9755).", "search for bound states with the learned potential PET-MAD and D3(BJ) (158 atoms): 322 s on 16 vCPUs (Intel Xeon).", "HSE06-D3(BJ) single point, with a search for lower electronic states, 2 runs (144 atoms): 15 to 17 s each on one H200.", "ωB97M-V single point, with a search for lower electronic states (144 atoms): 29 s on one H200.", "search for low forms with the learned potential PET-MAD and D3(BJ) (144 atoms): 805 s on 16 vCPUs (Intel Xeon).", "r²SCAN+rVV10 relaxation of a molecule in the DFT code, with the learned potential OrbMol-v2 choosing the steps, 2 runs (14 atoms): 19 to 37 s each on 16 vCPUs (AMD EPYC).", "HSE06-D3(BJ) single point of a molecule in the DFT code, with a search for lower electronic states (14 atoms): 11 s on one H100.", "ωB97M-V single point of a molecule in the DFT code, with a search for lower electronic states (14 atoms): 19 s on one H100.", "a run of the DFT code that needed more memory (14 atoms): 55 s on 8 vCPUs (AMD EPYC).", "ωB97M-V single point of a molecule in the DFT code, with a search for lower electronic states (14 atoms): 18 s on one H200."]}